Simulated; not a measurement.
{"series": "C in place of Ge at the dislocations of Ge", "what_changes": "the dislocation", "about": "These values are gathered from the members' own records, and the series may have further members that aren't given here. A pair of members is compared in the methods that have both. The methods disagree on it if two put it in opposite orders, each by more than any stated margin, and it's otherwise too close to tell if one is within that margin. Signs are counted likewise. A percentage is null where the mean size is within the margin. Agreement between methods doesn't show that they're right.", "quantities": [{"quantity": "the binding energy at the best place found, with the Fermi level at mid-gap unless a note says otherwise, in eV (positive for attraction)", "methods_and_checks": ["Plane-wave PAW DFT, on periodic arrays of dislocations 1 to 4 nm apart. r²SCAN relaxed the structures, and the other methods are single points. This kind of calculation missed its small check against measurements. In Si, r²SCAN binds neutral O 44% and neutral B 90% more strongly than measured, and neutral Au 53% more weakly, though measurements average over sites. A weaker check of sites, mostly against images of nitride alloys, passed with 9 of 10: in eight cases in GaN, AlN and diamond (four from one experiment) r²SCAN puts the solute on the observed side of the core, as its size alone would, and in GaN it picks the dislocation that gathers more Al, but not the one that gathers more Mg. Binding energies in other hosts, and the charge levels, are unchecked."], "members": [{"member": "30° Shockley partial", "note": "Its record lists doubts.", "r²SCAN": 0.57, "HSE06": 0.6, "dielectric-dependent r²SCAN hybrid": 0.58}, {"member": "90° Shockley partial (double period)", "note": "Its record lists doubts.", "r²SCAN": 0.78, "HSE06": 0.83, "dielectric-dependent r²SCAN hybrid": 0.81}, {"member": "90° Shockley partial (single period)", "note": "Its record lists doubts.", "r²SCAN": 0.82, "HSE06": 0.87, "dielectric-dependent r²SCAN hybrid": 0.84}, {"member": "Lomer edge dislocation", "note": "Its Fermi level is 12% of the way up the gap. In r²SCAN the clean cell would itself take up charge at that Fermi level, so the neutral line isn't the true reference there. Its record lists other doubts.", "r²SCAN": 1.57, "HSE06": 1.65, "dielectric-dependent r²SCAN hybrid": 1.62}, {"member": "perfect screw dislocation (glide set)", "note": "Its Fermi level is 48% of the way up the gap. In r²SCAN the clean cell would itself take up charge at that Fermi level, so the neutral line isn't the true reference there. Its record lists other doubts.", "r²SCAN": 0.28, "HSE06": 0.28, "dielectric-dependent r²SCAN hybrid": 0.29}], "agreement": {"margin": 0.03, "all methods": {"on_each_member's_sign": {"agree": 5, "disagree": 0}, "on_each_pair's_order": {"agree": 9, "disagree": 0, "too_close_to_tell": 1}}, "HSE06 against r²SCAN": {"on_each_member's_sign": {"agree": 5, "disagree": 0}, "on_each_pair's_order": {"agree": 10, "disagree": 0}, "mean_difference": 0.042, "mean_absolute_difference_as_percent_of_the_mean_size": 5.2, "mean_absolute_difference_in_changes_between_members_as_percent_of_their_mean_size": 6.4}, "dielectric-dependent r²SCAN hybrid against r²SCAN": {"on_each_member's_sign": {"agree": 5, "disagree": 0}, "on_each_pair's_order": {"agree": 9, "disagree": 0, "too_close_to_tell": 1}, "mean_difference": 0.024, "mean_absolute_difference_as_percent_of_the_mean_size": 3.0, "mean_absolute_difference_in_changes_between_members_as_percent_of_their_mean_size": 3.5}}}]}